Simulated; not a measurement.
{"formula": "Co2Ni9Pd", "space_group": "P4/mmm", "property": "plasma frequency and Fermi velocity", "method": {"name": "r²SCAN", "program": "The DFT code and BoltzTraP2 26.3.1", "known_error": "In our tests on 28 metals, its plasma frequencies missed the measured ones by 13% in the median and were mostly too high, most of all in the magnets Fe and FeSn, at 1.7 and 2.6 times the measured."}, "notes": ["BoltzTraP2 interpolated the bands from 950 irreducible k-points. The sums over the Fermi surface are at 300 K, without spin–orbit coupling. The plasma frequency is Drude's, unscreened. All electrons are taken to have one mean free path λ, which isn't calculated. Correlations that make electrons heavier are left out.", "These are the figures of the magnetic order that is given, and can change much with that order.", "The remaining notes are on the crystal's structure and ground state.", "r²SCAN puts the magnetic metals Cr, Fe and Co too low in energy beside many of their compounds, so one that has been made can seem unstable, most of all where that element is among its competing phases.", "r²SCAN can give a metal moments that are too large, or that the real one lacks, and can choose the wrong order."], "values": {"plasma_frequency_eV": 6.09, "rms_fermi_velocity_1e5_m_per_s": 3.81, "resistivity_times_mean_free_path_1e-16_ohm_m2": 7.23, "lowest_plasma_frequency_eV": 6.07, "highest_plasma_frequency_eV": 6.1, "resistivity_times_mean_free_path_along_best_axis_1e-16_ohm_m2": 7.1, "resistivity_times_mean_free_path_along_worst_axis_1e-16_ohm_m2": 7.5, "spin_polarisation_of_current_percent": 58}, "structure": {"cell": {"a": 3.562, "c": 10.398}, "sites": [["Co", "2g", 0, 0, 0.3362], ["Ni", "1c", 0.5, 0.5, 0], ["Ni", "2e", 0, 0.5, 0.5], ["Ni", "2h", 0.5, 0.5, 0.3377], ["Ni", "4i", 0, 0.5, 0.1777], ["Pd", "1a", 0, 0, 0]], "relaxed_in": "r²SCAN", "starting_structure": "a calculated one from the Alexandria database"}, "ground_state": {"method": "r²SCAN", "program": "dft", "energy_above_hull_meV_per_atom": 29, "magnetic_order": "ferromagnetic"}, "notes_on_the_results": {"notes": ["The plasma frequency is 6.10 eV in the ab plane and 6.07 along c, with a root mean square of 6.09.", "The resistivity times λ is 7.10 × 10⁻¹⁶ Ω m² in the ab plane and 7.50 along c, with a harmonic mean of 7.23.", "The mean plasma frequency is 5.40 eV for the majority spin and 2.81 eV for the minority spin, which add in squares. In these sums the two spins have 0.14 and 0.93 states per eV and atom, with root-mean-square velocities of 9.34 and 1.88 × 10⁵ m/s. With one relaxation time, the current's spin polarisation is 58%, in favour of the majority spin."]}, "run_times": {"this_property": ["r²SCAN single point with band energies, 14 runs (12 atoms, 784 k-points, spin-polarised): from 27 s (bands at 160 k-points) to 50 s (bands at 238 k-points) on 16 vCPUs (AMD EPYC), summing to 8.3 min.", "BoltzTraP2, band interpolation and Boltzmann transport, 4 runs (12 atoms, 30 bands): from 53 s (371 irreducible k-points) to 62 s (72 irreducible k-points) on 4 vCPUs (AMD EPYC), summing to 3.8 min.", "Together these used 2.5 vCPU-hours."]}}